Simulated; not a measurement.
{"formula": "SiC", "space_group": "F-43m", "property": "point defect", "of": {"defect": "Si on C's site"}, "method": {"name": "HSE06 supercell at one k-point, with the atoms relaxed from where r²SCAN left them after a search in PBEsol, and corrected for its size, with r²SCAN's changes of energy in a larger supercell of 144 atoms", "program": "VASP 6.6.1, with our DFT code for the band gap and the permittivities, and pydefect 0.10.1 for the correction", "known_error": "This sort of defect wasn't checked systematically, but donors' levels deeper than 0.1 eV were 0.3 eV from measured ones on average, and anion vacancies' 0.5 eV; those tests had no larger supercell and no relaxation in the hybrid."}, "notes": ["An electron that might trap itself beside it wasn't sought. Only the nearest neighbours are listed, so longer bonds may be left out.", "The remaining notes are on the crystal's structure and ground state.", "The gap in r²SCAN is typically 20 to 30% too narrow, by our tests."], "caution": "The crystal's structure or ground state is in some doubt; see the notes after the results.", "structure": {"cell": {"a": 4.356}, "sites": [["Si", "4a", 0, 0, 0], ["C", "4c", 0.25, 0.25, 0.25]], "relaxed_in": "r²SCAN", "starting_structure": "a measured one from the Crystallography Open Database"}, "values": {"host_band_gap_eV": 2.23, "stable_charges": [1, 0], "transition_levels": [{"charges": "+1/0", "above_valence_band_eV": 0.38, "below_conduction_band_eV": 1.85}], "capture_of_a_carrier": {"charge_before": 1, "captures": "electron", "zero_phonon_line_eV": 1.85, "relaxation_energy_eV": 0.41, "mean_phonon_energy_meV": 85, "huang_rhys_factor": 4.8, "classical_barrier_to_nonradiative_capture_eV": 1.28, "emission_peak_if_radiative_eV": 1.44, "emission_width_at_300_K_eV": 0.46}}, "ground_state": {"method": "r²SCAN", "program": "our DFT code", "energy_above_hull_meV_per_atom": 0, "magnetic_order": "none"}, "notes_on_the_results": {"notes": ["Charges from +4 to −2 were calculated, in a supercell of 72 atoms whose images lie 9.7 Å apart. There, at one mean-value k-point, away from Γ, VASP relaxed 20 defect structures with PBEsol, and then, with r²SCAN, the best at each charge that the defect held. A relaxation stops, often at its first step in the second functional, once it is predicted to gain under 4 meV more in the first or 8 meV in the second, and that gain is counted. One that runs out of steps may have up to 50 meV left. The size correction (after Kumagai and Oba) uses a static permittivity of 9.8.", "VASP then relaxed the perfect cell and six of the defect's structures in HSE06, on the same lattice. The perfect cell's atoms hardly moved. The valence-band top is the perfect cell's highest level, moved by r²SCAN's step from its k-point to the true top, and the gap of 2.2 eV is HSE06's by our DFT code.", "With r²SCAN, VASP also relaxed the states that are stable or nearly so in a larger supercell, of 144 atoms whose images lie 12.7 Å apart, and corrected them likewise. That changed their energies by −0.02 eV at +1 and −0.06 eV at 0. HSE06 wasn't run in that cell, and its energies at those charges are given the same changes.", "As the Fermi level rises through the gap, the defect's charge goes from +1 to 0. (+1/0) lies 0.38 eV above the valence-band top and 1.85 eV below the conduction-band bottom. No negative state was found to be stable in the gap.", "Counting from the valence-band top, the study from r²SCAN's energies, in the same gap, has (+1/0) at 0.58 eV.", "At a charge of 0, it has 4 Si at 2.15 Å, where C had 4 Si at 1.89 Å. At a charge of +1, with one unpaired electron and 37% of the atoms' spin on two Si, it has 4 Si at 2.16 to 2.26 Å, where C had 4 Si at 1.89 Å.", "The defect's own relaxation in HSE06 gained 0.07 eV at +4, 0.04 eV at +3, 0.03 eV at +2, 0.01 eV at +1 and 0.02 eV at 0.", "At a charge of +1 the defect can capture an electron from the conduction-band bottom, which frees 1.85 eV. The atoms then move, by 0.7 amu^½ Å in mass-weighted distance, and give 0.41 eV to phonons, so the emission peaks at 1.44 eV. Of that relaxation, 0.10 eV is the correction for the cell's size, mostly for the ions' polarisation beyond it. The motion and its forces are only those within the cell. By the forces that set off that motion, the phonons' mean energy is 85 meV, and so the Huang–Rhys factor is 4.8. That makes the band 0.44 eV wide at half its height in the cold, and 0.46 eV at 300 K. The two states' parabolas cross 1.3 eV up, which is the classical barrier to capture without light. Any error in HSE06's gap passes into these energies. Stiff modes rule the phonons' mean energy, so the Huang–Rhys factor is a lower bound. In our one test, HSE06 put the emission of C in GaN 0.6 eV too low.", "The remaining notes are on the crystal's structure and ground state.", "One structure of this formula that might lie lower, SiC (space group R3m, with 98 atoms in its primitive cell), went uncalculated, so the energy above the hull may be too low."]}, "run_times": {"this_property": ["Our DFT code, r²SCAN single point (2 atoms, 432 k-points): 3 s on 4 vCPUs (AMD EPYC).", "Our DFT code, HSE06 single point with band energies (2 atoms, 432 k-points, bands at 1 k-point): 4 s on 16 vCPUs (AMD EPYC).", "Our DFT code, r²SCAN single point with band energies (2 atoms, 10×10×10 k-mesh, bands at 4 k-points): 3 s on 4 vCPUs (AMD EPYC).", "Our DFT code, r²SCAN DFPT Γ-point phonons, permittivity and Born charges with their ground state (2 atoms, 432 k-points, 432-point k-mesh for the density and further k-points of its own for the field's response): 5 s on 4 vCPUs (AMD EPYC).", "pydefect, finite-size charge corrections, 34 runs: 2 to 4 s each on 4 vCPUs, summing to 93 s.", "Its runs, timed or not, include those on the perfect crystal, and the semilocal search for the defect's structures."]}}